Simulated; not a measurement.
{"formula": "AgCuF3", "space_group": "P4/mmm", "property": "relaxed structure and formation energy", "method": {"name": "r²SCAN+U (U = 3 eV on Cu)", "program": "dft", "known_error": "On oxides, oxysalts and halides of mono- and divalent Cu in our tests, each left out of the fit of its elements' energies, it missed measured formation enthalpies by 0.02 eV per atom on average. Its competing phases and elements may have used any of our builds. Put on one zero, their energies agreed within 0.13 meV per atom in nine of ten, but about one magnetic run in fifty ended in another state."}, "notes": ["A learned potential took the relaxation's first steps, and DFT finished it. No distortion of lower symmetry was looked for, except any that an order of spins or orbitals brings, so the crystal may be unstable against one.", "The hull is built from a list of measured and predicted phases of these elements, in the same method. Most of those were relaxed by a learned potential and then loosely by DFT, which in a few left the potential's cell as it was.", "The energies of the metals with a U, and of O₂, F₂ and Cl₂, each have a shift that is fitted to measured formation enthalpies.", "A label such as F1 counts that element's sites, in the structure's order.", "The formation energy is relative to fcc Ag, Cu's fitted energy and F₂'s fitted energy.", "Its gap is called direct or indirect in the zone of the magnetic cell, which is twice as large as the crystal's primitive cell and folds its bands.", "In our tests on five chlorides and bromides, the gap in r²SCAN with a U was up to 1.5 eV too narrow. We have tested no fluoride, whose gap may be several eV too narrow.", "r²SCAN+U can choose the wrong magnetic order, or give one to a crystal that really has none.", "Where Cu is beyond divalent, the gap and the moments can be false: r²SCAN with a U gave both to LaCuO₃, whose films are paramagnetic metals (Wang et al., arXiv:2504.07369, 2025).", "With a U, an order of the d orbitals can distort a crystal far more than it really does."], "caution": "Some of these results are doubtful; see the notes after them.", "structure": {"cell": {"a": 3.808, "c": 4.326}, "sites": [["Ag", "1a", 0, 0, 0], ["Cu", "1d", 0.5, 0.5, 0.5], ["F", "1c", 0.5, 0.5, 0], ["F", "2e", 0, 0.5, 0.5]], "relaxed_in": "r²SCAN+U (U = 3 eV on Cu)", "before_relaxation": {"source": "a calculated one from the Alexandria database", "space_group": "Pm-3m", "cell": {"a": 4.008}, "sites": [["Ag", "1a", 0, 0, 0], ["Cu", "1b", 0.5, 0.5, 0.5], ["F", "3c", 0, 0.5, 0.5]]}}, "values": {"formation_energy_eV_per_atom": -1.553, "energy_above_hull_meV_per_atom": 55, "band_gap_eV": 1.57, "gap_is_direct": false, "least_direct_gap_eV": 1.93, "density_g_per_cm3": 6.05, "volume_Å3_per_atom": 12.55, "magnetic_order": "antiferromagnetic", "kind_of_order_is_decided_in_this_method": false, "net_moment_μB_per_formula_unit": 0.0, "dimensions_of_bonding": 3, "is_polar": false, "nearest_neighbours_Å": {"Cu–F": 1.9, "Ag–F": 2.69}, "neighbours": {"Ag": "12 F (4 at 2.69 and 8 at 2.88 Å) [AgF₁₂ cuboctahedron]", "Cu": "6 F (4 at 1.90 and 2 at 2.16 Å) [CuF₆ octahedron, uneven bonds]", "F1": "2 Cu at 2.16 Å (180° apart) and 4 Ag at 2.69 Å", "F2": "2 Cu at 1.90 Å (180° apart) and 4 Ag at 2.88 Å"}, "shortest_distances_of_other_pairs_Å": {"Ag–Cu": 3.45, "Ag–Ag": 3.81, "Cu–Cu": 3.81}, "lowest_mixture_of_other_formulas": [{"formula": "Ag2CuF4", "space_group": "P2_1/c", "share_of_atoms": 0.7, "formation_energy_eV_per_atom": -1.491, "structure_is_from": "our own calculations"}, {"formula": "CuF2", "space_group": "P2_1/c", "share_of_atoms": 0.3, "formation_energy_eV_per_atom": -1.878, "structure_is_from": "the Materials Project"}], "energy_above_that_mixture_meV_per_atom": 55}, "notes_on_the_results": {"notes": ["The crystal's relaxation began in space group Pm-3m with 5 atoms in the primitive cell, and didn't keep that symmetry.", "Through its 12 F, Ag shares faces with 6 Ag and 8 Cu, and corners with 12 Ag. Through its 6 F, Cu shares faces with 8 Ag, and corners with 6 Cu (Cu–F–Cu 180°).", "Another structure of this formula, one from the Materials Project in space group P-1, lies 55 meV per atom below the crystal. That structure has a formation energy of −1.607 eV per atom and 12.4 Å³ per atom, and is listed with 20 atoms in its primitive cell. On its own mesh of k-points, that structure's gap is 2.1 eV in r²SCAN+U (a full calculation may find another magnetic order, and a gap that differs by about 1 eV). The Materials Project or the COD lists a sample in that space group.", "In rougher runs, whose k-points may differ, another magnetic order lies only 2.0 meV per Cu above the one that is given, and has a gap in r²SCAN+U that is about 0.4 eV narrower.", "The magnetic order is in doubt, since the runs that ranked the orders may have filled the orbitals differently.", "Occupations of the d shells' natural orbitals, out of 1 for each spin, with U = 3 eV on Cu: Cu, majority 1.00 × 3, 0.99 × 2 and minority 1.00 × 3, 0.99, 0.20.", "The electrons with a U may settle in several states, and this is the lowest that a search found in this cell. The orbitals with a U have less symmetry than the starting structure, and the atoms were free to follow."]}, "run_times": {"relaxation_and_ground_state": ["The learned potential PET-MAD, first guess at the structure, which DFT may not use (5 atoms): 7 s on 4 vCPUs (AMD EPYC).", "r²SCAN+U single point (5 atoms, 128 k-points, spin-polarised): 13 s on 4 vCPUs (Intel Xeon).", "r²SCAN+U search for the lowest filling of the orbitals, 4 runs (spin-polarised, light settings): from 21 s to 57 s (both of those: 5 atoms, 54 k-points) on 4 vCPUs (Intel Xeon), summing to 2.2 min.", "r²SCAN+U single point, 20 runs: from 5 s (5 atoms, 288 k-points, light settings) to 44 s (10 atoms, 144 k-points, spin-polarised, light settings) on 4 vCPUs (Intel Xeon), summing to 7.5 min.", "r²SCAN+U relaxation, 4 runs (5 atoms, spin-polarised): from 24 s (300 k-points, 6 steps) to 63 s (500 k-points, 7 steps) on 4 vCPUs (Intel Xeon), summing to 2.9 min.", "r²SCAN+U relaxation (10 atoms, 300 k-points, spin-polarised, 12 steps): 47 s on 16 vCPUs (Intel Xeon).", "r²SCAN+U single point with band energies (10 atoms, 300 k-points, bands at 77 k-points, spin-polarised): 20 s on 16 vCPUs (Intel Xeon).", "r²SCAN+U single point with band energies (10 atoms, 300 k-points, bands at 8 k-points, spin-polarised): 26 s on 4 vCPUs (Intel Xeon).", "Together these used 71 vCPU-minutes."]}}